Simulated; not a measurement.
{"formula": "Y3InO6", "space_group": "R-3", "property": "lattice thermal conductivity", "of": {"temperature_K": 600}, "method": {"name": "the phonons' Boltzmann equation with three-phonon, four-phonon and isotope scattering, and wave-like tunnelling between branches, on forces from r²SCAN", "program": "The DFT code, phono3py 4.13 and FourPhonon 1.3, with our own scripts for the force constants", "known_error": "In our test of r²SCAN near 300 K on 44 crystals that are bonded in three dimensions, it lay typically 13% above single crystals' measured values and 50% above polycrystals', and one in ten was off by a factor of 2."}, "notes": ["The crystal is taken as perfectly ordered, and any mixing of its elements on one kind of site, as in a solid solution, would usually lower the conductivity, and greatly if their masses differ widely.", "The conductivity is a mean over directions, for the perfect lattice as it is at 0 K, whether or not that survives to this temperature.", "The force constants were fitted to the forces in 70 randomly displaced supercells, with Born charges found by perturbation theory with r²SCAN.", "The strongest bonds set the cubic forces' share, which says little of a loosely held atom.", "The carriers' medians are weighted by the heat that each mode carries, and that of the free path needn't be the product of the other two. These medians follow whichever modes still carry the heat, so more scattering can raise them.", "Branches are counted from the lowest at each wavevector.", "The phonons' mesh has 375 wavevectors, and a listed mode's share of the heat is that of all its equivalent wavevectors together. The modes nearest Γ also stand for the longer waves that the mesh misses, so their shares, and those of the lowest frequencies, depend on the mesh.", "Tunnelling between branches is in the conductivity, and is left out of the shares of the heat and of the medians.", "The grains' walls are taken to scatter every phonon. The values by axis within one grain have the bulk crystal's tunnelling.", "An element's sites are numbered in the order in which the structure lists them.", "Wavevectors q are in the reciprocal axes of the conventional cell.", "The remaining notes are on the crystal's structure and ground state.", "The gap in r²SCAN is typically 20 to 30% too narrow, by our tests."], "caution": "The crystal's structure or ground state is in some doubt; see the notes after the results.", "values": {"conductivity_W_per_m_K": 5.9, "conductivity_by_axis_W_per_m_K": {"a": 6.1, "b": 6.1, "c": 5.6}, "isotopically_pure_conductivity_W_per_m_K": 5.9, "conductivity_in_100_nm_grains_W_per_m_K": 4.0, "conductivity_by_axis_within_one_100_nm_grain_W_per_m_K": {"a": 4.2, "b": 4.2, "c": 3.7}, "frequency_below_which_heat_is_carried_in_100_nm_grains_cm-1": {"50%": 77, "90%": 200}, "percent_of_heat_by_the_lowest_three_branches_in_100_nm_grains": 66, "lattice_thermal_diffusivity_mm2_per_s": 2.2, "isochoric_heat_capacity_MJ_per_m3_K": 2.7, "heat_carriers": {"median_free_path_nm": 42, "median_speed_km_per_s": 3.2, "median_lifetime_ps": 12, "percent_of_heat_capacity_that_carries_half_the_heat": 0.57}, "frequency_below_which_heat_is_carried_cm-1": {"50%": 63, "90%": 165}, "percent_of_heat_by_frequency_cm-1": {"0 to 25": 5, "25 to 50": 28, "50 to 75": 31, "75 to 100": 14, "100 to 125": 6, "125 to 150": 4, "150 to 175": 2, "175 to 200": 3, "200 to 225": 2, "over 225": 4}, "percent_of_heat_by_branch": {"1": 25, "2": 30, "3": 22, "4": 3, "5": 3, "6": 1, "7 to 60": 16}, "modes_that_carry_the_most_heat": [{"branch": 3, "at": "q = (1/5, 0, 0)", "equivalent_wavevectors": 6, "frequency_cm-1": 54, "speed_km_per_s": 6.5, "lifetime_ps": 19, "percent_of_heat": 6.9}, {"branch": 2, "at": "q = (1/5, 0, 0)", "equivalent_wavevectors": 6, "frequency_cm-1": 30, "speed_km_per_s": 3.7, "lifetime_ps": 45, "percent_of_heat": 5.3}, {"branch": 3, "at": "q = (0, 1/5, 1/5)", "equivalent_wavevectors": 6, "frequency_cm-1": 66, "speed_km_per_s": 6.4, "lifetime_ps": 14, "percent_of_heat": 4.2}, {"branch": 1, "at": "q = (1/5, 0, 0)", "equivalent_wavevectors": 6, "frequency_cm-1": 26, "speed_km_per_s": 3.2, "lifetime_ps": 45, "percent_of_heat": 4.0}, {"branch": 3, "at": "q = (1/5, 0, 1/5)", "equivalent_wavevectors": 6, "frequency_cm-1": 65, "speed_km_per_s": 6.3, "lifetime_ps": 11, "percent_of_heat": 3.0}, {"branch": 2, "at": "q = (1/5, 0, 1/5)", "equivalent_wavevectors": 6, "frequency_cm-1": 36, "speed_km_per_s": 3.5, "lifetime_ps": 33, "percent_of_heat": 2.9}, {"branch": 2, "at": "q = (0, 0, 1/5)", "equivalent_wavevectors": 2, "frequency_cm-1": 20, "speed_km_per_s": 3.2, "lifetime_ps": 120, "percent_of_heat": 2.7}, {"branch": 1, "at": "q = (0, 0, 1/5)", "equivalent_wavevectors": 2, "frequency_cm-1": 20, "speed_km_per_s": 3.2, "lifetime_ps": 120, "percent_of_heat": 2.7}], "heat_capacity_weighted_anharmonic_linewidth_percent_of_frequency": 3.4, "cubic_forces_at_classical_thermal_displacements_percent_of_harmonic": 21, "four_phonon_percent_of_heat_carrying_phonons_scattering": 5, "tunnelling_percent_of_conductivity": 13}, "structure": {"cell": {"a": 9.52, "c": 11.063}, "sites": [["Y", "18f", 0.0407, 0.2665, 0.2065], ["In", "3a", 0, 0, 0], ["In", "3b", 0, 0, 0.5], ["O", "18f", 0.0267, 0.2136, 0.4028], ["O", "18f", 0.028, 0.1872, 0.8752]], "relaxed_in": "r²SCAN", "starting_structure": "a calculated one from the Alexandria database"}, "ground_state": {"method": "r²SCAN", "program": "dft", "energy_above_hull_meV_per_atom": 9, "magnetic_order": "none"}, "notes_on_the_results": {"notes": ["The conductivity would be 5% higher without four-phonon scattering, and unchanged in the relaxation-time approximation.", "Our own correction for the longest sound waves, which phono3py's mesh samples poorly, gives 14% of the conductivity.", "Tunnelling isn't calculated again for the mean values without four-phonon scattering, with one isotope of each element and in grains, but is held at 0.75 W/(m K).", "By the fitted force constants, the lowest optical mode at Γ is 98 cm⁻¹, with 57% of its kinetic energy on Y, 26% on In (23% on In1) and 16% on O; and the lowest mode of the waves that double the cell, at q = (1/2, 0, 1/2), is 71 cm⁻¹, with 55% of its kinetic energy on Y, 30% on In (30% on In2) and 16% on O (12% on O1).", "A separate calculation of its harmonic spectrum, by frozen waves, found no imaginary mode at its own wavevectors.", "The remaining notes are on the crystal's structure and ground state.", "Learned potentials relaxed some other structures of this formula and put them higher, and DFT didn't calculate them, so one may still be lower."]}, "run_times": {"this_property": ["Drawing of randomly displaced supercells: 3 s on 4 vCPUs (AMD EPYC).", "r²SCAN single point, 68 runs: from 9 s (60 atoms, 2×2×2 k-mesh) to 30 s (100 atoms, 2×2×2 k-mesh) on 16 vCPUs (AMD EPYC), summing to 17 min.", "r²SCAN single point, 6 runs (60 atoms, 4 k-points): 16 to 20 s each on 4 vCPUs (AMD EPYC), summing to 1.8 min.", "r²SCAN DFPT permittivity and Born charges with their ground state (20 atoms, 32 k-points, further k-points of its own for the field's response): 38 s on 4 vCPUs (Intel Xeon 6975P-C).", "phono3py and FourPhonon, phonon Boltzmann transport with three-phonon scattering and randomly sampled four-phonon processes, after a fit of force constants to given forces (20 atoms, 375 three-phonon q-points): 4.3 min on 16 vCPUs (Intel Xeon).", "Together these used 5.8 vCPU-hours."]}}